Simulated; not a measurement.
{"formula": "La2Au6Si3", "space_group": "P-62m", "property": "Bader charges", "method": {"name": "r²SCAN, with Bader's analysis of the density", "program": "our DFT code", "known_error": "In our tests on over 100 crystals, our DFT code's and VASP's mean charges of an element differed by 0.01 e in the median, and by about 0.3 e at most, in perchlorates, where our DFT code's match a calculation with all the electrons."}, "notes": ["Sites are numbered by element in the order of the structure's list, and are given only where an element's atoms differ by 0.05 e or more.", "A Bader charge is not an oxidation state: in a salt it's usually smaller, and in an alloy it also counts how the atoms share the space.", "Our own script averages the atoms' charges, and gives any maximum of the density on a bond between two like atoms of a non-metal or metalloid to those atoms.", "Electrons between the atoms, as in an electride, count as an atom's unless the density has a maximum there.", "The values leave out spin–orbit coupling."], "structure": {"cell": {"a": 7.692, "c": 4.415}, "sites": [["La", "2c", "1/3", "2/3", 0], ["Au", "3f", 0.2115, 0, 0], ["Au", "3g", 0.6685, 0, 0.5], ["Si", "3g", 0.3464, 0, 0.5]], "relaxed_in": "r²SCAN", "starting_structure": "a calculated one from the Alexandria database"}, "values": {"mean_charges_e": {"La": 1.7, "Au": -0.85, "Si": 0.57}, "charges_of_unlike_sites_e": {"Au1": -0.81, "Au2": -0.89}, "mean_basin_volumes_Å3": {"La": 21.1, "Au": 23.6, "Si": 14.1}}, "ground_state": {"method": "r²SCAN", "program": "our DFT code", "energy_above_hull_meV_per_atom": 0, "magnetic_order": "none"}, "run_times": {"this_property": ["Our DFT code, r²SCAN single point with Bader charges (11 atoms, 539 k-points): 54 s on 4 vCPUs (AMD EPYC)."]}}